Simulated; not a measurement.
{"formula": "PbCoRuO6", "space_group": "P312", "property": "relaxed structure and formation energy", "method": {"name": "r²SCAN+U (U = 2.3 eV on Co)", "program": "dft", "known_error": "On oxides and halides with a U in our tests, it missed measured formation enthalpies by 0.03 eV per atom and volumes by 1% on average. Its competing phases and elements may have used any of our builds. Put on one zero, their energies agreed within 0.13 meV per atom in nine of ten, but about one magnetic run in fifty ended in another state."}, "notes": ["A learned potential took the relaxation's first steps, and DFT finished it. No distortion of lower symmetry was looked for, except any that an order of spins or orbitals brings, so the crystal may be unstable against one.", "The values with spin–orbit coupling rest on a further run, with no atom moved and the spins started along c. All the others leave it out. In our tests on four compounds of Pb, formation energies lay 0.12 eV per atom below measured enthalpies on average without the coupling, and 0.03 below with it.", "The hull is built from a list of measured and predicted phases of these elements, in the same method. Most of those were relaxed by a learned potential and then loosely by DFT, which in a few left the potential's cell as it was.", "The energies of the metals with a U, and of O₂, F₂ and Cl₂, each have a shift that is fitted to measured formation enthalpies.", "The formation energy is relative to fcc Pb, Co's fitted energy, hcp Ru and O₂'s fitted energy.", "Our list of phases has no other structure of this formula, so none was compared.", "The magnetic orders were compared without spin–orbit coupling, which is strong on Ru, and can change which is lowest.", "r²SCAN+U can choose the wrong magnetic order, or give one to a crystal that really has none."], "caution": "Some of these results are doubtful; see the notes after them.", "structure": {"cell": {"a": 5.003, "c": 4.629}, "sites": [["Pb", "1a", 0, 0, 0], ["Co", "1d", "1/3", "2/3", 0.5], ["Ru", "1f", "2/3", "1/3", 0.5], ["O", "6l", 0.0061, 0.3661, 0.2726]], "relaxed_in": "r²SCAN+U (U = 2.3 eV on Co)", "before_relaxation": {"source": "a calculated one from the Alexandria database", "space_group": "P312", "cell": {"a": 5.108, "c": 4.985}, "sites": [["Pb", "1a", 0, 0, 0], ["Co", "1d", "1/3", "2/3", 0.5], ["Ru", "1f", "2/3", "1/3", 0.5], ["O", "6l", 0.0053, 0.3854, 0.2889]]}}, "values": {"formation_energy_eV_per_atom": -1.12, "energy_above_hull_meV_per_atom": 32, "band_gap_eV": 0.0, "states_at_fermi_level_per_eV_per_atom": 0.14, "unenhanced_sommerfeld_coefficient_mJ_per_K2_per_mol_of_atoms": 0.33, "density_g_per_cm3": 7.66, "volume_Å3_per_atom": 11.15, "magnetic_order": "ferromagnetic", "kind_of_order_is_decided_in_this_method": true, "net_moment_μB_per_formula_unit": 2.95, "formation_energy_with_spin_orbit_eV_per_atom": -1.091, "band_gap_with_spin_orbit_eV": 0.0, "states_at_fermi_level_with_spin_orbit_per_eV_per_atom": 0.13, "dimensions_of_bonding": 3, "is_polar": false, "nearest_neighbours_Å": {"Co–O": 1.89, "Ru–O": 1.93, "Pb–O": 2.21}, "neighbours": {"Pb": "6 O at 2.21 Å [PbO₆ octahedron]", "Co": "6 O at 1.89 Å [CoO₆ octahedron, angles 83 to 93°]", "Ru": "6 O at 1.93 Å [RuO₆ octahedron, angles 81 to 93°]", "O": "1 Co at 1.89 Å, 1 Ru at 1.93 Å (Co–O–Ru 98°) and 1 Pb at 2.21 Å"}, "shortest_distances_of_other_pairs_Å": {"Co–Ru": 2.89, "Pb–Co": 3.7, "Pb–Ru": 3.7}, "lowest_mixture_of_other_formulas": [{"formula": "PbRu2O6", "space_group": "P-31m", "share_of_atoms": 0.5, "formation_energy_eV_per_atom": -1.272, "structure_is_from": "OQMD"}, {"formula": "Co3O4", "space_group": "Fd-3m", "share_of_atoms": 0.259, "formation_energy_eV_per_atom": -1.309, "structure_is_from": "the Materials Project"}, {"formula": "PbO2", "space_group": "P4_2/mnm", "share_of_atoms": 0.167, "formation_energy_eV_per_atom": -1.063, "structure_is_from": "the Materials Project"}, {"formula": "O2", "share_of_atoms": 0.074}], "energy_above_that_mixture_meV_per_atom": 32}, "notes_on_the_results": {"notes": ["The states at the Fermi level are averaged over about 0.1 eV. Its bands overlap so little that this average may be what gives it most of them, so they and the Sommerfeld coefficient are only rough.", "Through its 6 O, Pb shares corners with 6 Co and 6 Ru. Through its 6 O, Co shares edges with 3 Ru, and corners with 6 Pb. Through its 6 O, Ru shares edges with 3 Co, and corners with 6 Pb.", "Occupations of the d shells' natural orbitals, out of 1 for each spin, with U = 2.3 eV on Co: Co, majority 0.99 × 3, 0.34 × 2 and minority 0.98 × 2, 0.97, 0.33 × 2.", "It has no gap, as the valence and conduction bands overlap, by at least 0.16 eV.", "With spin–orbit coupling it has no gap, as the valence and conduction bands, of both spins together, overlap by at least 0.17 eV. Without it there is none, as they overlap by at least 0.16 eV. The two overlaps come from different k-points, so a change in them needn't all be the coupling's.", "The crystal comes out as a metal with its U, which suits insulators: a U favours moments, and an order of charges or orbitals that would open a gap can be missed."]}, "run_times": {"relaxation_and_ground_state": ["The learned potential PET-OMat, first guess at the structure, which DFT may not use (9 atoms): 7 s on 4 vCPUs (Intel Xeon).", "r²SCAN+U single point, 30 runs: from 6 s to 81 s (both of those: 9 atoms, 150 k-points, spin-polarised, light settings) on 4 vCPUs, summing to 9.9 min.", "r²SCAN+U single point, 12 runs (spin-polarised): from 11 s (9 atoms, 10×10×10 k-mesh) to 53 s (36 atoms, 72 k-points, light settings) on 16 vCPUs, summing to 4.6 min.", "r²SCAN+U search for the lowest filling of the orbitals, 2 runs (9 atoms, 3×3×3 k-mesh, spin-polarised, light settings): 31 s to 3.3 min each on 4 vCPUs.", "r²SCAN+U relaxation, 7 runs: from 10 s (9 atoms, 8×8×8 k-mesh, spin-polarised, 2 steps) to 1.8 min (9 atoms, 10×10×10 k-mesh, spin-polarised, 15 steps) on 16 vCPUs (Intel Xeon), summing to 5.7 min.", "r²SCAN+U single point, 3 runs (9 atoms, spin-polarised): from 26 s (192 k-points, light settings) to 37 s (6×6×6 k-mesh, light settings) on 4 vCPUs (Intel Xeon), summing to 92 s.", "r²SCAN+U single point with band energies, 6 runs (9 atoms, 1,100 k-points, spin-polarised): from 9 s (bands at 12 k-points) to 55 s (bands at 860 k-points) on 16 vCPUs, summing to 2.4 min.", "r²SCAN+U single point with density of states (9 atoms, 252 k-points, 2,016-point k-mesh for the density of states, spin-polarised): 18 s on 16 vCPUs (Intel Xeon).", "r²SCAN+U+SOC single point with density of states (9 atoms, 252 k-points, 2,016-point k-mesh for the density of states): 45 s on 16 vCPUs (Intel Xeon).", "r²SCAN+U+SOC single point with band energies (9 atoms, 252 k-points, bands at 18 k-points): 20 s on 16 vCPUs (Intel Xeon).", "Together these used 4.8 vCPU-hours."]}}